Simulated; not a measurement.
{"formula": "Mn2Co2RhPtAl2", "space_group": "P-4m2", "property": "plasma frequency and Fermi velocity", "method": {"name": "r²SCAN", "program": "The DFT code and BoltzTraP2 26.3.1", "known_error": "In our tests on 28 metals, its plasma frequencies missed the measured ones by 13% in the median and were mostly too high, most of all in the magnets Fe and FeSn, at 1.7 and 2.6 times the measured."}, "notes": ["BoltzTraP2 interpolated the bands from 189 irreducible k-points. The sums over the Fermi surface are at 300 K, without spin–orbit coupling. The plasma frequency is Drude's, unscreened. All electrons are taken to have one mean free path λ, which isn't calculated. Correlations that make electrons heavier are left out.", "These are the figures of the magnetic order that is given, and can change much with that order.", "The remaining notes are on the crystal's structure and ground state.", "r²SCAN puts the magnetic metals Cr, Fe and Co too low in energy beside many of their compounds, so one that has been made can seem unstable, most of all where that element is among its competing phases.", "r²SCAN can give a metal moments that are too large, or that the real one lacks, and can choose the wrong order."], "structure": {"cell": {"a": 4.177, "c": 5.913}, "sites": [["Mn", "2g", 0, 0.5, 0.2453], ["Co", "1a", 0, 0, 0], ["Co", "1c", 0.5, 0.5, 0.5], ["Rh", "1b", 0.5, 0.5, 0], ["Pt", "1d", 0, 0, 0.5], ["Al", "2g", 0, 0.5, 0.7547]], "relaxed_in": "r²SCAN", "starting_structure": "a calculated one from the Open Quantum Materials Database"}, "values": {"plasma_frequency_eV": 3.9, "rms_fermi_velocity_1e5_m_per_s": 4.98, "resistivity_times_mean_free_path_1e-16_ohm_m2": 17.4, "lowest_plasma_frequency_eV": 3.84, "highest_plasma_frequency_eV": 4.01, "resistivity_times_mean_free_path_along_best_axis_1e-16_ohm_m2": 16.7, "resistivity_times_mean_free_path_along_worst_axis_1e-16_ohm_m2": 17.7, "spin_polarisation_of_current_percent": 80}, "ground_state": {"method": "r²SCAN", "program": "dft", "energy_above_hull_meV_per_atom": 49, "magnetic_order": "ferromagnetic"}, "notes_on_the_results": {"notes": ["The plasma frequency is 3.84 eV in the ab plane and 4.01 along c, with a root mean square of 3.90.", "The resistivity times λ is 17.7 × 10⁻¹⁶ Ω m² in the ab plane and 16.7 along c, with a harmonic mean of 17.4.", "The mean plasma frequency is 3.70 eV for the majority spin and 1.22 eV for the minority spin, which add in squares. In these sums the two spins have 0.21 and 0.09 states per eV and atom, with root-mean-square velocities of 5.61 and 2.92 × 10⁵ m/s. With one relaxation time, the current's spin polarisation is 80%, in favour of the majority spin."]}, "run_times": {"this_property": ["r²SCAN single point with band energies, 3 runs (8 atoms, 864 k-points, spin-polarised): from 17 s (bands at 84 k-points) to 32 s (bands at 320 k-points) on 16 vCPUs (AMD EPYC), summing to 72 s.", "BoltzTraP2, band interpolation and Boltzmann transport, 2 runs (8 atoms): 10 s (11 bands, 84 irreducible k-points) and 12 s (12 bands, 189 irreducible k-points) on 4 vCPUs (AMD EPYC).", "Together these used 21 vCPU-minutes."]}}